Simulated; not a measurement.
{"formula": "Na3Pu3VS8", "space_group": "R-3m", "property": "Bader charges", "method": {"name": "r²SCAN, with Bader's analysis of the density", "program": "our DFT code", "known_error": "In our tests on over 100 crystals, our DFT code's and VASP's mean charges of an element differed by 0.01 e in the median, and by about 0.3 e at most, in perchlorates, where our DFT code's match a calculation with all the electrons."}, "notes": ["Sites are numbered by element in the order of the structure's list, and are given only where an element's atoms differ by 0.05 e or more.", "A Bader charge is not an oxidation state: in a salt it's usually smaller, and in an alloy it also counts how the atoms share the space.", "Our own script averages the atoms' charges, and gives any maximum of the density on a bond between two like atoms of a non-metal or metalloid to those atoms.", "Electrons between the atoms, as in an electride, count as an atom's unless the density has a maximum there.", "The values leave out spin–orbit coupling.", "The remaining notes are on the crystal's structure and ground state.", "A partly filled 5f shell has several states in r²SCAN, and a calculation can end in one that is up to 0.1 eV per atom above the lowest, with another gap and another ranking of the magnetic orders.", "r²SCAN puts the filled 5f levels of plutonium too high and the empty ones too low, which can close a gap, and then makes its magnetic order unreliable.", "Without a U, r²SCAN can turn an insulating sulfide or selenide with moments into a metal, as r²SCAN did GaV₄S₈ in our tests, though most such metals had no gap in HSE06 either.", "r²SCAN can give a metal moments that are too large, or that the real one lacks, and can choose the wrong order."], "caution": "The crystal's structure or ground state is in some doubt; see the notes after the results.", "structure": {"cell": {"a": 7.9, "c": 19.854}, "sites": [["Na", "9d", 0.5, 0, 0.5], ["Pu", "9e", 0.5, 0, 0], ["V", "3a", 0, 0, 0], ["S", "6c", 0, 0, 0.255], ["S", "18h", 0.1532, 0.8468, 0.0698]], "relaxed_in": "r²SCAN", "starting_structure": "a calculated one from the Alexandria database"}, "values": {"mean_charges_e": {"Na": 0.87, "Pu": 1.87, "V": 1.58, "S": -1.22}, "charges_of_unlike_sites_e": {"S1": -1.29, "S2": -1.2}, "mean_basin_volumes_Å3": {"Na": 9.4, "Pu": 19.9, "V": 10.3, "S": 31.9}}, "ground_state": {"method": "r²SCAN", "program": "our DFT code", "energy_above_hull_meV_per_atom": 21, "magnetic_order": "ferromagnetic", "kind_of_order_is_decided_in_this_method": false}, "notes_on_the_results": {"notes": ["The remaining notes are on the crystal's structure and ground state.", "The ground state's moments on plutonium are the spins alone, without the orbital moments that spin–orbit coupling brings. The real moments on plutonium, and their order, may be quite different, or they may vanish.", "The magnetic order is undecided, since the lowest states are too close to rank with confidence.", "The V ions lie on a symmetry axis and, by a rough count from the net moment, may have their d level partly filled, and no run started from a Jahn–Teller distortion that alternates from ion to ion. So r²SCAN could have missed a gap that needs such a distortion, or an order of the orbitals or charges.", "Spin–orbit coupling takes the ground state's density of states at the Fermi level from 0.51 to 0.67 per eV per atom. So large a change may come from a sharp peak, and is then unreliable."]}, "run_times": {"this_property": ["Our DFT code, r²SCAN single point with Bader charges (15 atoms, 400 k-points, spin-polarised): 1.9 min on 16 vCPUs (Intel Xeon)."]}}